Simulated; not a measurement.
{"formula": "La4SnSiTe2", "space_group": "P2/m", "property": "optical response and colour of a metal", "method": {"name": "r²SCAN+rVV10", "program": "dft", "known_error": "In our tests on 21 metals, its reflectance near 633 nm missed the measured one by 4 percentage points in the median, but by 19 to 28 in copper, TiN and AuAl₂, and in an earlier test by 38 in VN."}, "notes": ["The spectrum is that of independent particles, without local fields or spin–orbit coupling. The free electrons' damping isn't calculated, but taken as 0.1 eV. The transitions between bands are smeared by 0.1 eV, and their lifetimes, which would smooth peaks and dips, are left out.", "A reflectance is a flat surface's at normal incidence, and the colour is that of its mirror reflection in daylight. They and ε are means over polarisations. The film is free-standing and has that mean ε, and the sunlight is AM1.5G. The sphere is far smaller than the wavelength, and a value for a range is a mean over photon energy.", "r²SCAN+rVV10 misplaces the f levels of La, so the transitions from or to them are unreliable."], "caution": "Some of these results are doubtful; see the notes after them.", "values": {"unscreened_plasma_energy_of_free_electrons_eV": null, "polarisation_of_plasmon_and_onset": "none, as they are those of the mean ε", "lowest_plasmon_eV": null, "interband_onset_eV": null, "reflectance_percent": {"450 nm": 36, "550 nm": 35, "633 nm": 33, "650 nm": 33}, "permittivity_at_633_nm": {"ε1": 7.1, "ε2": 8.4}, "interband_ε2": {"0.5 eV": 19, "0.75 eV": 15, "1 eV": 14, "1.25 eV": 13, "1.5 eV": 12, "2 eV": 8.7, "3 eV": 9.1, "5 eV": 8.2}, "colour_CIELAB": {"L*": 66, "a*": -1, "b*": -1, "C*": 2}, "sunlight_absorbed_by_an_opaque_piece_percent": 62, "daylight_through_a_10_nm_film_percent": 41, "width_of_hyperbolic_range_eV": 0.0, "absorption_of_a_small_sphere_in_water_um2_per_um3": {"400 to 700 nm": 15, "700 to 1350 nm": 7.0}, "mean_interband_ε2_from_800_to_2500_nm": 14}, "structure": {"cell": {"a": 7.903, "b": 4.533, "c": 7.97, "beta": 109.13}, "sites": [["La", "2m", 0.2652, 0, 0.7721], ["La", "2n", 0.2535, 0.5, 0.2345], ["Sn", "1a", 0, 0, 0], ["Si", "1e", 0.5, 0.5, 0], ["Te", "1f", 0, 0.5, 0.5], ["Te", "1g", 0.5, 0, 0.5]], "relaxed_in": "r²SCAN+rVV10", "starting_structure": "a calculated one from the Alexandria database"}, "ground_state": {"method": "r²SCAN+rVV10", "program": "dft", "energy_above_hull_meV_per_atom": 37, "magnetic_order": "none"}, "notes_on_the_results": {"notes": ["In this method it is a semimetal, whose few free carriers depend on how the Fermi level is smeared. Their plasma energy comes out about 1.1 eV (1.2 at 9° from a, 1.1 along b and 1.0 nearly perpendicular to the ab plane), which is too rough to count as a value, and the plasmon gets none either.", "Up to 8 eV, the mean ε₂ of the transitions between bands has a local peak of 9.7 at 4.7 eV. It is already over 1 at 0.3 eV, the lowest energy that is looked at, so no onset is given.", "At 633 nm, depending on the polarisation, the reflectance runs from 31 to 37%, a contrast of 7 points by the unrounded values.", "The absorption of a small sphere of it in water has no strong, clear peak between 0.5 and 5 eV, but rises to 56 μm² per μm³ by 5 eV. The sphere's plasmon needs ε₁ near −3.5 and a small ε₂.", "From 5.17 eV to 6.06 eV, ε₁ is negative for one polarisation and positive for another, and that is the widest of several such stretches. But to count as hyperbolic it has to be larger in size than ε₂ in both, and no such range is 0.05 eV wide. Within that stretch it comes nearest at 5.28 eV, where ε is −1.2 + 7.5i perpendicular to the ab plane and 1.0 + 6.4i along b."]}, "run_times": {"this_property": ["r²SCAN+rVV10 single point with independent-particle optics (8 atoms, 240 k-points, 120-point k-mesh for the optics, 168 bands, k·p interpolation between the k-points): 37 s on 16 vCPUs (AMD EPYC)."]}}